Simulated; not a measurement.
{"formula": "Sc3InS", "space_group": "Pnma", "property": "Bader charges", "method": {"name": "r²SCAN, with Bader's analysis of the density", "program": "our DFT code", "known_error": "In our tests on over 100 crystals, our DFT code's and VASP's mean charges of an element differed by 0.01 e in the median, and by about 0.3 e at most, in perchlorates, where our DFT code's match a calculation with all the electrons."}, "notes": ["Sites are numbered by element in the order of the structure's list, and are given only where an element's atoms differ by 0.05 e or more.", "A Bader charge is not an oxidation state: in a salt it's usually smaller, and in an alloy it also counts how the atoms share the space.", "Our own script averages the atoms' charges, and gives any maximum of the density on a bond between two like atoms of a non-metal or metalloid to those atoms.", "Electrons between the atoms, as in an electride, count as an atom's unless the density has a maximum there."], "caution": "The crystal's structure or ground state is in some doubt; see the notes after the results.", "structure": {"cell": {"a": 8.398, "b": 3.658, "c": 13.86}, "sites": [["Sc", "4c", 0.034, 0.25, 0.1126], ["Sc", "4c", 0.1651, 0.25, 0.5054], ["Sc", "4c", 0.2938, 0.25, 0.7839], ["In", "4c", 0.4257, 0.25, 0.1705], ["S", "4c", 0.156, 0.25, 0.9437]], "relaxed_in": "r²SCAN", "starting_structure": "a calculated one from the Alexandria database"}, "values": {"mean_charges_e": {"Sc": 1.34, "In": -2.2, "S": -1.82}, "charges_of_unlike_sites_e": {"Sc1": 1.31, "Sc2": 1.38, "Sc3": 1.32}, "mean_basin_volumes_Å3": {"Sc": 14.0, "In": 39.6, "S": 24.9}}, "ground_state": {"method": "r²SCAN", "program": "our DFT code", "energy_above_hull_meV_per_atom": 7, "magnetic_order": "antiferromagnetic", "kind_of_order_is_decided_in_this_method": false}, "notes_on_the_results": {"notes": ["The remaining notes are on the crystal's structure and ground state.", "The magnetic order is undecided, since the lowest states are too close to rank with confidence. Only some starts reach its moments, and DFT often gives such a metal moments that the real one lacks, so this one's may not be real."]}, "run_times": {"this_property": ["Our DFT code, r²SCAN single point with Bader charges, 2 runs (20 atoms, 210 k-points, spin-polarised): 2.6 to 6.1 min each on 16 vCPUs (AMD EPYC)."]}}